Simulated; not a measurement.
{"formula": "Mg2Si", "space_group": "Fm-3m", "property": "the elastic constants, and the bulk, shear and Young's moduli", "method": {"name": "small strains, starting from the crystal as relaxed in vdW-DF3-opt2", "program": "VASP 6.6.1", "run_in": "vdW-DF3-opt2", "as_run": ["VASP strained the relaxed crystal, in vdW-DF3-opt2."], "in_general": "The cell is strained slightly along each independent direction, its atoms are relaxed, and the elastic constants are read from the stresses, in the ground state's own method and magnetic order. The moduli are Hill's means for a dense polycrystal at 0 K. They say how a perfect crystal gives at first, and nothing of when it yields or breaks. Our DFT code, VASP or ABINIT gives the forces and stresses, and our own scripts fit the constants to them. Outside our DFT code they also relax the atoms, and they correct VASP's stress for its cutoff."}, "notes": ["VASP strained the relaxed crystal, in vdW-DF3-opt2."], "structure": {"cell": {"a": 6.334}, "sites": [["Mg", "8c", 0.25, 0.25, 0.25], ["Si", "4a", 0, 0, 0]], "relaxed_in": "vdW-DF3-opt2", "starting_structure": "a measured one from the Crystallography Open Database"}, "values": {"bulk_modulus_in_GPa": 55, "shear_modulus_in_GPa": 46, "Young's_modulus_in_GPa": 108}, "notes_on_the_results": {"notes": ["Elastic constants in GPa (atoms relaxed under strains of about 1%): C₁₁ = 117, C₁₂ = 23.9, C₄₄ = 45.7.", "A polycrystal, by Hill's mean: bulk modulus 55.0 GPa, shear modulus 46.1 GPa, Young's modulus 108 GPa, Poisson's ratio 0.17."]}, "run_times": {"this_calculation": ["The learned potential PET-OMat, finite-difference Hessian to precondition DFT's relaxation, 2 runs (3 atoms): 8 s each on 4 vCPUs (AMD EPYC).", "VASP, vdW-DF3-opt2 relaxation in a fixed cell for the elastic constants, 2 runs (3 atoms, 17×17×17 k-mesh, 2 steps): 1.7 to 3.3 min each on 16 vCPUs (AMD EPYC).", "Together these used 82 vCPU-minutes."]}}